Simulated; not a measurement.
{"formula": "Fe2Pd4Pt3", "space_group": "C2/m", "property": "Bader charges", "method": {"name": "r²SCAN, with Bader's analysis of the density", "program": "our DFT code", "known_error": "In our tests on over 100 crystals, our DFT code's and VASP's mean charges of an element differed by 0.01 e in the median, and by about 0.3 e at most, in perchlorates, where our DFT code's match a calculation with all the electrons."}, "notes": ["Sites are numbered by element in the order of the structure's list, and are given only where an element's atoms differ by 0.05 e or more.", "A Bader charge is not an oxidation state: in a salt it's usually smaller, and in an alloy it also counts how the atoms share the space.", "Our own script averages the atoms' charges, and gives any maximum of the density on a bond between two like atoms of a non-metal or metalloid to those atoms.", "Electrons between the atoms, as in an electride, count as an atom's unless the density has a maximum there.", "The values leave out spin–orbit coupling.", "The remaining notes are on the crystal's structure and ground state.", "r²SCAN puts the magnetic metals Cr, Fe and Co too low in energy beside many of their compounds, so one that has been made can seem unstable, most of all where that element is among its competing phases.", "r²SCAN can give a metal moments that are too large, or that the real one lacks, and can choose the wrong order."], "structure": {"cell": {"a": 8.696, "b": 3.901, "c": 8.19, "beta": 109.09}, "sites": [["Fe", "4i", 0.332, 0, 0.7756], ["Pd", "4i", 0.0034, 0, 0.6703], ["Pd", "4i", 0.3342, 0, 0.1073], ["Pt", "2a", 0, 0, 0], ["Pt", "4i", 0.3302, 0, 0.4441]], "relaxed_in": "r²SCAN", "starting_structure": "a calculated one from the Alexandria database"}, "values": {"mean_charges_e": {"Fe": 0.92, "Pd": -0.13, "Pt": -0.44}, "charges_of_unlike_sites_e": {"Pd1": -0.1, "Pd2": -0.17, "Pt1": -0.53, "Pt2": -0.39}, "mean_basin_volumes_Å3": {"Fe": 10.2, "Pd": 14.8, "Pt": 17.2}}, "ground_state": {"method": "r²SCAN", "program": "our DFT code", "energy_above_hull_meV_per_atom": 35, "magnetic_order": "ferromagnetic"}, "run_times": {"this_property": ["Our DFT code, r²SCAN single point with Bader charges (9 atoms, 675 k-points, spin-polarised): 56 s on 16 vCPUs (AMD EPYC)."]}}